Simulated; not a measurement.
{"material": "amorphous Hf₀.₆Si₀.₄O₂ on 4H-SiC", "family": "amorphous insulators on GaN and silicon carbide", "design": {"channel": "4H-SiC", "host": "Hf", "guest": "Si", "share": 0.4, "nitrogen": 0}, "what": "one periodic stack of amorphous Hf₀.₆Si₀.₄O₂ and 4H-SiC(0001), with two interfaces", "formula": "Hf20C120H24O78Si133", "method": "Quenched from the melt with the learned potential PET-MAD, and partly relaxed in r²SCAN with the channel's inner planes held. The barriers use this stack's line-up, HSE06 edges for the channel, and dielectric-dependent PBE0 edges for the vibrating glass. The channel is two mirrored halves, whose backs are capped with hydrogen and face each other across a gap.", "check_against_measurements": {"summary": "Barriers for holes were compared with 18 photoemission values from three groups, mostly of simple oxides on GaN. A change of insulator within one group's values was 0.63 eV off, against 1.03 eV for predicting no change, but among the metal oxides alone it was hardly better than predicting no change. Barriers for electrons failed the same check (1.6 eV off, no better than no change), and oxynitrides, the interface's own dipole and the other properties are unchecked.", "properties": {"barrier for holes": {"bar": "missed, with an error in a change of 0.63 eV, where 0.5 was allowed and predicting no change gives 1.03", "least_change_taken_as_resolved": "0.65 eV"}}, "failed": {"barrier for electrons": "an error in a change of 1.63 eV, against a bar of 0.50 and 1.60 for predicting no change"}}, "caveats": ["The hybrid's gaps of these glasses can miss those of real films by about 2 eV either way. Silica's is 9.9 eV against a measured 8.9 (Afanas'ev and Stesmans, 2000), and MgO's barriers on GaN are 2.3 eV for holes and 0.1 for electrons, against a measured 1.2 and 2.8 (Supardan and colleagues, 2019)."], "caution": "Some of these results are doubtful; see the notes after them.", "against_photoemission": "This very pair wasn't compared. In the check's HfO₂ on 4H-SiC, the insulator's conduction edge over the channel's valence edge is 0.23 eV above one group's measured value, and the barrier for holes is 0.57 eV above one group's measured value. This design may miss by another amount.", "quench_ps": 13.8, "barriers_ev": {"electrons": 1.771, "holes": 2.466}, "r2scan_gap_at_one_k_point_ev": 2.52, "largest_force_left_ev_angstrom": 0.045, "structure_from_learned_potential": {"lattice_angstrom": [[9.228, 5.328, 0.0], [-9.228, 5.328, 0.0], [0.0, 0.0, 45.434]], "sites_fractional": [["Si", 0.9986, 0.4974, 0.6035], ["Si", 0.168, 0.833, 0.6008], ["Si", 0.0044, 0.9994, 0.6046], ["Si", 0.1599, 0.3306, 0.6045], ["Si", 0.3307, 0.6668, 0.6016], ["Si", 0.3313, 0.1637, 0.6027], ["Si", 0.4966, 0.5049, 0.6043], ["Si", 0.6627, 0.8325, 0.6025], ["Si", 0.4977, 0.9995, 0.6017], ["Si", 0.6634, 0.3329, 0.6035], ["Si", 0.8311, 0.6688, 0.6031], ["Si", 0.8277, 0.1664, 0.6021], ["C", 0.164, 0.664, 0.5889], ["C", 0.3324, 0.9999, 0.5877], ["C", 0.1659, 0.1674, 0.59], ["C", 0.3282, 0.498, 0.5899], ["C", 0.4973, 0.8327, 0.5884], ["C", 0.4971, 0.3361, 0.5907], ["C", 0.664, 0.6664, 0.5891], ["C", 0.834, 0.9992, 0.5911], ["C", 0.6634, 0.167, 0.5884], ["C", 0.8323, 0.5003, 0.5906], ["C", 0.9996, 0.8329, 0.5891], ["C", 0.9967, 0.3321, 0.589], ["Si", 0.1662, 0.6658, 0.5473], ["Si", 0.3333, 0.0003, 0.547], ["Si", 0.1664, 0.1669, 0.5481], ["Si", 0.3323, 0.4991, 0.548], ["Si", 0.4995, 0.8331, 0.5472], ["Si", 0.4994, 0.3342, 0.5483], ["Si", 0.666, 0.6663, 0.5477], ["Si", 0.8338, 0.9997, 0.5483], ["Si", 0.6661, 0.167, 0.5474], ["Si", 0.8332, 0.4999, 0.5482], ["Si", 0.9997, 0.8335, 0.5476], ["Si", 0.9996, 0.3333, 0.5477], ["C", 0.1667, 0.5, 0.534], ["C", 0.3333, 0.8333, 0.534], ["C", 0.1667, 1.0, 0.534], ["C", 0.3333, 0.3333, 0.534], ["C", 0.5, 0.6667, 0.534], ["C", 0.5, 0.1667, 0.534], ["C", 0.6667, 0.5, 0.534], ["C", 0.8333, 0.8333, 0.534], ["C", 0.6667, 1.0, 0.534], ["C", 0.8333, 0.3333, 0.534], ["C", 0.0, 0.6667, 0.534], ["C", 0.0, 0.1667, 0.534], ["Si", 0.1667, 0.5, 0.4923], ["Si", 0.3333, 0.8333, 0.4923], ["Si", 0.1667, 1.0, 0.4923], ["Si", 0.3333, 0.3333, 0.4923], ["Si", 0.5, 0.6667, 0.4923], ["Si", 0.5, 0.1667, 0.4923], ["Si", 0.6667, 0.5, 0.4923], ["Si", 0.8333, 0.8333, 0.4923], ["Si", 0.6667, 1.0, 0.4923], ["Si", 0.8333, 0.3333, 0.4923], ["Si", 0.0, 0.6667, 0.4923], ["Si", 0.0, 0.1667, 0.4923], ["C", 0.1667, 0.6667, 0.4784], ["C", 0.3333, 0.0, 0.4784], ["C", 0.1667, 0.1667, 0.4784], ["C", 0.3333, 0.5, 0.4784], ["C", 0.5, 0.8333, 0.4784], ["C", 0.5, 0.3333, 0.4784], ["C", 0.6667, 0.6667, 0.4784], ["C", 0.8333, 0.0, 0.4784], ["C", 0.6667, 0.1667, 0.4784], ["C", 0.8333, 0.5, 0.4784], ["C", 0.0, 0.8333, 0.4784], ["C", 0.0, 0.3333, 0.4784], ["Si", 0.1667, 0.6667, 0.4369], ["Si", 0.3333, 0.0, 0.4369], ["Si", 0.1667, 0.1667, 0.4369], ["Si", 0.3333, 0.5, 0.4369], ["Si", 0.5, 0.8333, 0.4369], ["Si", 0.5, 0.3333, 0.4369], ["Si", 0.6667, 0.6667, 0.4369], ["Si", 0.8333, 0.0, 0.4369], ["Si", 0.6667, 0.1667, 0.4369], ["Si", 0.8333, 0.5, 0.4369], ["Si", 0.0, 0.8333, 0.4369], ["Si", 0.0, 0.3333, 0.4369], ["C", 1.0, 0.5, 0.4232], ["C", 0.1667, 0.8333, 0.4232], ["C", 0.0, 0.0, 0.4232], ["C", 0.1667, 0.3333, 0.4232], ["C", 0.3333, 0.6667, 0.4232], ["C", 0.3333, 0.1667, 0.4232], ["C", 0.5, 0.5, 0.4232], ["C", 0.6667, 0.8333, 0.4232], ["C", 0.5, 1.0, 0.4232], ["C", 0.6667, 0.3333, 0.4232], ["C", 0.8333, 0.6667, 0.4232], ["C", 0.8333, 0.1667, 0.4232], ["Si", 1.0, 0.5, 0.3815], ["Si", 0.1667, 0.8333, 0.3815], ["Si", 0.0, 0.0, 0.3815], ["Si", 0.1667, 0.3333, 0.3815], ["Si", 0.3333, 0.6667, 0.3815], ["Si", 0.3333, 0.1667, 0.3815], ["Si", 0.5, 0.5, 0.3815], ["Si", 0.6667, 0.8333, 0.3815], ["Si", 0.5, 1.0, 0.3815], ["Si", 0.6667, 0.3333, 0.3815], ["Si", 0.8333, 0.6667, 0.3815], ["Si", 0.8333, 0.1667, 0.3815], ["C", 0.1667, 0.6667, 0.3676], ["C", 0.3333, 0.0, 0.3676], ["C", 0.1667, 0.1667, 0.3676], ["C", 0.3333, 0.5, 0.3676], ["C", 0.5, 0.8333, 0.3676], ["C", 0.5, 0.3333, 0.3676], ["C", 0.6667, 0.6667, 0.3676], ["C", 0.8333, 0.0, 0.3676], ["C", 0.6667, 0.1667, 0.3676], ["C", 0.8333, 0.5, 0.3676], ["C", 0.0, 0.8333, 0.3676], ["C", 0.0, 0.3333, 0.3676], ["H", 0.1667, 0.6667, 0.3441], ["H", 0.3333, 0.0, 0.3441], ["H", 0.1667, 0.1667, 0.3441], ["H", 0.3333, 0.5, 0.3441], ["H", 0.5, 0.8333, 0.3441], ["H", 0.5, 0.3333, 0.3441], ["H", 0.6667, 0.6667, 0.3441], ["H", 0.8333, 0.0, 0.3441], ["H", 0.6667, 0.1667, 0.3441], ["H", 0.8333, 0.5, 0.3441], ["H", 0.0, 0.8333, 0.3441], ["H", 0.0, 0.3333, 0.3441], ["Si", 0.0002, 0.509, 0.9996], ["Si", 0.1672, 0.8414, 0.9988], ["Si", 0.0039, 0.0067, 1.0], ["Si", 0.1671, 0.3393, 0.999], ["Si", 0.3312, 0.6729, 0.0012], ["Si", 0.3366, 0.1724, 0.9996], ["Si", 0.5003, 0.5046, 0.9992], ["Si", 0.6652, 0.8397, 0.0001], ["Si", 0.4993, 0.0048, 0.0017], ["Si", 0.6756, 0.3407, 0.9979], ["Si", 0.8341, 0.6761, 0.0003], ["Si", 0.8289, 0.1662, 0.0004], ["C", 0.1656, 0.6728, 0.0138], ["C", 0.3341, 0.0048, 0.0142], ["C", 0.1687, 0.1734, 0.0134], ["C", 0.3327, 0.5038, 0.0137], ["C", 0.5003, 0.8376, 0.0144], ["C", 0.5059, 0.3394, 0.0121], ["C", 0.6647, 0.6725, 0.0134], ["C", 0.8341, 0.0027, 0.0138], ["C", 0.6674, 0.172, 0.0141], ["C", 0.8341, 0.5076, 0.0136], ["C", 0.0013, 0.8398, 0.0142], ["C", 0.9976, 0.3363, 0.0123], ["Si", 0.166, 0.6678, 0.0553], ["Si", 0.3331, 0.0006, 0.0554], ["Si", 0.167, 0.1678, 0.0551], ["Si", 0.3331, 0.5001, 0.0552], ["Si", 0.5003, 0.8337, 0.0558], ["Si", 0.5016, 0.3344, 0.0546], ["Si", 0.6661, 0.6678, 0.0552], ["Si", 0.8334, 0.0, 0.0555], ["Si", 0.6669, 0.1682, 0.0555], ["Si", 0.8332, 0.5012, 0.0551], ["Si", 0.0005, 0.8345, 0.0553], ["Si", 0.9995, 0.3337, 0.0548], ["C", 0.1667, 0.5, 0.0692], ["C", 0.3333, 0.8333, 0.0692], ["C", 0.1667, 1.0, 0.0692], ["C", 0.3333, 0.3333, 0.0692], ["C", 0.5, 0.6667, 0.0692], ["C", 0.5, 0.1667, 0.0692], ["C", 0.6667, 0.5, 0.0692], ["C", 0.8333, 0.8333, 0.0692], ["C", 0.6667, 1.0, 0.0692], ["C", 0.8333, 0.3333, 0.0692], ["C", 0.0, 0.6667, 0.0692], ["C", 0.0, 0.1667, 0.0692], ["Si", 0.1667, 0.5, 0.1108], ["Si", 0.3333, 0.8333, 0.1108], ["Si", 0.1667, 1.0, 0.1108], ["Si", 0.3333, 0.3333, 0.1108], ["Si", 0.5, 0.6667, 0.1108], ["Si", 0.5, 0.1667, 0.1108], ["Si", 0.6667, 0.5, 0.1108], ["Si", 0.8333, 0.8333, 0.1108], ["Si", 0.6667, 1.0, 0.1108], ["Si", 0.8333, 0.3333, 0.1108], ["Si", 0.0, 0.6667, 0.1108], ["Si", 0.0, 0.1667, 0.1108], ["C", 0.1667, 0.6667, 0.1247], ["C", 0.3333, 0.0, 0.1247], ["C", 0.1667, 0.1667, 0.1247], ["C", 0.3333, 0.5, 0.1247], ["C", 0.5, 0.8333, 0.1247], ["C", 0.5, 0.3333, 0.1247], ["C", 0.6667, 0.6667, 0.1247], ["C", 0.8333, 0.0, 0.1247], ["C", 0.6667, 0.1667, 0.1247], ["C", 0.8333, 0.5, 0.1247], ["C", 0.0, 0.8333, 0.1247], ["C", 0.0, 0.3333, 0.1247], ["Si", 0.1667, 0.6667, 0.1663], ["Si", 0.3333, 0.0, 0.1663], ["Si", 0.1667, 0.1667, 0.1663], ["Si", 0.3333, 0.5, 0.1663], ["Si", 0.5, 0.8333, 0.1663], ["Si", 0.5, 0.3333, 0.1663], ["Si", 0.6667, 0.6667, 0.1663], ["Si", 0.8333, 0.0, 0.1663], ["Si", 0.6667, 0.1667, 0.1663], ["Si", 0.8333, 0.5, 0.1663], ["Si", 0.0, 0.8333, 0.1663], ["Si", 0.0, 0.3333, 0.1663], ["C", 1.0, 0.5, 0.18], ["C", 0.1667, 0.8333, 0.18], ["C", 0.0, 0.0, 0.18], ["C", 0.1667, 0.3333, 0.18], ["C", 0.3333, 0.6667, 0.18], ["C", 0.3333, 0.1667, 0.18], ["C", 0.5, 0.5, 0.18], ["C", 0.6667, 0.8333, 0.18], ["C", 0.5, 1.0, 0.18], ["C", 0.6667, 0.3333, 0.18], ["C", 0.8333, 0.6667, 0.18], ["C", 0.8333, 0.1667, 0.18], ["Si", 1.0, 0.5, 0.2217], ["Si", 0.1667, 0.8333, 0.2217], ["Si", 0.0, 0.0, 0.2217], ["Si", 0.1667, 0.3333, 0.2217], ["Si", 0.3333, 0.6667, 0.2217], ["Si", 0.3333, 0.1667, 0.2217], ["Si", 0.5, 0.5, 0.2217], ["Si", 0.6667, 0.8333, 0.2217], ["Si", 0.5, 1.0, 0.2217], ["Si", 0.6667, 0.3333, 0.2217], ["Si", 0.8333, 0.6667, 0.2217], ["Si", 0.8333, 0.1667, 0.2217], ["C", 0.1667, 0.6667, 0.2356], ["C", 0.3333, 0.0, 0.2356], ["C", 0.1667, 0.1667, 0.2356], ["C", 0.3333, 0.5, 0.2356], ["C", 0.5, 0.8333, 0.2356], ["C", 0.5, 0.3333, 0.2356], ["C", 0.6667, 0.6667, 0.2356], ["C", 0.8333, 0.0, 0.2356], ["C", 0.6667, 0.1667, 0.2356], ["C", 0.8333, 0.5, 0.2356], ["C", 0.0, 0.8333, 0.2356], ["C", 0.0, 0.3333, 0.2356], ["H", 0.1667, 0.6667, 0.2591], ["H", 0.3333, 0.0, 0.2591], ["H", 0.1667, 0.1667, 0.2591], ["H", 0.3333, 0.5, 0.2591], ["H", 0.5, 0.8333, 0.2591], ["H", 0.5, 0.3333, 0.2591], ["H", 0.6667, 0.6667, 0.2591], ["H", 0.8333, 0.0, 0.2591], ["H", 0.6667, 0.1667, 0.2591], ["H", 0.8333, 0.5, 0.2591], ["H", 0.0, 0.8333, 0.2591], ["H", 0.0, 0.3333, 0.2591], ["O", 0.6497, 0.3227, 0.6391], ["O", 0.8041, 0.1383, 0.9639], ["Hf", 0.156, 0.667, 0.6682], ["O", 0.4844, 0.5452, 0.8644], ["Hf", 0.5193, 0.1563, 0.6639], ["O", 0.7341, 0.118, 0.7473], ["Si", 0.3826, 0.9645, 0.8317], ["O", 0.0039, 0.0127, 0.9635], ["O", 0.0095, 0.9908, 0.8479], ["Hf", 0.3638, 0.5542, 0.9401], ["Hf", 0.9155, 0.6734, 0.8875], ["Si", 0.6111, 0.1391, 0.7309], ["O", 0.843, 0.5219, 0.9163], ["O", 0.6396, 0.1438, 0.6954], ["O", 0.3676, 0.0325, 0.9099], ["O", 0.962, 0.4991, 0.7546], ["O", 0.776, 0.6231, 0.8561], ["Hf", 0.3107, 0.6127, 0.7994], ["O", 0.7321, 0.9549, 0.7904], ["O", 0.1009, 0.6255, 0.8045], ["O", 0.4401, 0.9419, 0.8642], ["O", 0.6651, 0.8328, 0.861], ["O", 0.7579, 0.0982, 0.8439], ["O", 0.0123, 0.8549, 0.9127], ["Si", 0.5868, 0.6917, 0.8843], ["O", 0.1369, 0.3227, 0.6405], ["O", 0.7398, 0.5319, 0.6866], ["O", 0.2976, 0.42, 0.7926], ["O", 0.0337, 0.9966, 0.6401], ["O", 0.5374, 0.0836, 0.8167], ["O", 0.2696, 0.2377, 0.8486], ["O", 0.1829, 0.831, 0.6369], ["O", 0.6321, 0.2968, 0.7386], ["O", 0.9431, 0.4005, 0.7003], ["Hf", 0.8485, 0.8461, 0.9367], ["O", 0.2496, 0.9936, 0.8289], ["O", 0.3016, 0.2152, 0.7551], ["Hf", 0.9778, 0.689, 0.7746], ["O", 0.8288, 0.8252, 0.6873], ["O", 0.819, 0.1748, 0.6379], ["O", 0.6132, 0.0184, 0.9143], ["O", 0.3508, 0.1154, 0.6921], ["O", 0.1962, 0.5174, 0.84], ["O", 0.8515, 0.6491, 0.7399], ["Hf", 0.8807, 0.0462, 0.8688], ["O", 0.496, 0.0022, 0.6375], ["Si", 0.5077, 0.0547, 0.8933], ["Si", 0.923, 0.9728, 0.7066], ["O", 0.0143, 0.4982, 0.6401], ["O", 0.1685, 0.8603, 0.9639], ["Si", 0.8596, 0.4211, 0.9407], ["O", 0.4904, 0.5366, 0.6404], ["O", 0.3773, 0.8249, 0.8148], ["O", 0.943, 0.1187, 0.6908], ["O", 0.907, 0.322, 0.9228], ["O", 0.827, 0.6968, 0.9651], ["O", 0.4947, 0.513, 0.9633], ["Hf", 0.6908, 0.2677, 0.8392], ["O", 0.8264, 0.6824, 0.6385], ["O", 0.2774, 0.6302, 0.7547], ["Si", 0.7267, 0.9642, 0.7553], ["O", 0.1699, 0.3529, 0.9626], ["O", 0.5149, 0.0029, 0.9658], ["Hf", 0.2695, 0.0401, 0.7354], ["O", 0.8611, 0.9606, 0.7393], ["Si", 0.494, 0.6829, 0.6538], ["Hf", 0.2135, 0.0243, 0.9342], ["Si", 0.8439, 0.6913, 0.674], ["Hf", 0.2501, 0.3939, 0.8667], ["Si", 0.0563, 0.5528, 0.8375], ["O", 0.4459, 0.0058, 0.7381], ["O", 0.331, 0.1398, 0.6385], ["Hf", 0.6046, 0.9079, 0.824], ["O", 0.0885, 0.9953, 0.7073], ["O", 0.7262, 0.7117, 0.9036], ["Hf", 0.0964, 0.453, 0.7353], ["O", 0.0665, 0.6603, 0.8634], ["O", 0.6681, 0.8654, 0.9613], ["O", 0.9929, 0.5156, 0.9639], ["O", 0.5753, 0.8374, 0.7425], ["O", 0.3291, 0.6785, 0.9654], ["O", 0.3392, 0.6719, 0.6392], ["O", 0.2963, 0.8441, 0.691], ["Si", 0.1644, 0.0881, 0.8317], ["O", 0.1733, 0.1642, 0.9138], ["O", 0.4805, 0.6958, 0.9089], ["Si", 0.6515, 0.0103, 0.9486], ["Hf", 0.8027, 0.4678, 0.7219], ["O", 0.142, 0.8728, 0.7597], ["Hf", 0.1726, 0.9773, 0.6666], ["Si", 0.2092, 0.265, 0.7758], ["O", 0.6119, 0.3813, 0.8201], ["Hf", 0.6495, 0.5788, 0.8232], ["O", 0.1011, 0.2889, 0.7535], ["O", 0.0147, 0.735, 0.6803], ["O", 0.1297, 0.133, 0.7995], ["O", 0.0336, 0.2485, 0.8752], ["O", 0.9005, 0.409, 0.8368], ["O", 0.4931, 0.714, 0.6878], ["Hf", 0.3972, 0.77, 0.7192], ["O", 0.8685, 0.0271, 0.913], ["O", 0.8215, 0.6822, 0.7984], ["O", 0.5195, 0.6856, 0.8108], ["O", 0.3342, 0.17, 0.9644], ["Hf", 0.0437, 0.2401, 0.925], ["O", 0.7112, 0.3453, 0.9621], ["O", 0.6048, 0.2131, 0.8784], ["Hf", 0.9678, 0.2801, 0.6665], ["O", 0.2162, 0.5716, 0.6997], ["O", 0.6343, 0.8172, 0.6381], ["O", 0.2239, 0.4368, 0.9082]]}, "structure_after_r2scan": {"lattice_angstrom": [[9.228, 5.328, 0.0], [-9.228, 5.328, 0.0], [0.0, 0.0, 45.434]], "sites_fractional": [["Si", 0.0005, 0.4955, 0.6036], ["Si", 0.1656, 0.8293, 0.6026], ["Si", 0.0034, 0.9977, 0.6038], ["Si", 0.1593, 0.3267, 0.6048], ["Si", 0.3318, 0.6657, 0.6022], ["Si", 0.3337, 0.1661, 0.6024], ["Si", 0.4975, 0.5035, 0.6045], ["Si", 0.6643, 0.8314, 0.6028], ["Si", 0.4982, 0.9996, 0.6028], ["Si", 0.6659, 0.3321, 0.6023], ["Si", 0.8303, 0.6607, 0.6039], ["Si", 0.8279, 0.1643, 0.6022], ["C", 0.166, 0.6646, 0.5894], ["C", 0.3307, 0.9976, 0.589], ["C", 0.1666, 0.1658, 0.5896], ["C", 0.3281, 0.4962, 0.5904], ["C", 0.4984, 0.8326, 0.589], ["C", 0.4989, 0.3362, 0.5902], ["C", 0.6661, 0.6652, 0.5897], ["C", 0.8338, 0.9977, 0.5907], ["C", 0.6635, 0.1645, 0.5883], ["C", 0.8343, 0.4979, 0.5897], ["C", 0.9979, 0.8287, 0.5901], ["C", 0.9971, 0.3294, 0.5892], ["Si", 0.1666, 0.6664, 0.5476], ["Si", 0.3327, 0.9994, 0.5476], ["Si", 0.1666, 0.1668, 0.548], ["Si", 0.3319, 0.4986, 0.5482], ["Si", 0.4996, 0.8334, 0.5476], ["Si", 0.4996, 0.3345, 0.5481], ["Si", 0.6666, 0.666, 0.548], ["Si", 0.8336, 0.9993, 0.5482], ["Si", 0.6661, 0.1663, 0.5474], ["Si", 0.8337, 0.4995, 0.548], ["Si", 0.9994, 0.8324, 0.5481], ["Si", 0.9995, 0.3327, 0.5479], ["C", 0.1667, 0.5, 0.534], ["C", 0.3333, 0.8333, 0.534], ["C", 0.1667, 1.0, 0.534], ["C", 0.3333, 0.3333, 0.534], ["C", 0.5, 0.6667, 0.534], ["C", 0.5, 0.1667, 0.534], ["C", 0.6667, 0.5, 0.534], ["C", 0.8333, 0.8333, 0.534], ["C", 0.6667, 1.0, 0.534], ["C", 0.8333, 0.3333, 0.534], ["C", 0.0, 0.6667, 0.534], ["C", 0.0, 0.1667, 0.534], ["Si", 0.1667, 0.5, 0.4923], ["Si", 0.3333, 0.8333, 0.4923], ["Si", 0.1667, 1.0, 0.4923], ["Si", 0.3333, 0.3333, 0.4923], ["Si", 0.5, 0.6667, 0.4923], ["Si", 0.5, 0.1667, 0.4923], ["Si", 0.6667, 0.5, 0.4923], ["Si", 0.8333, 0.8333, 0.4923], ["Si", 0.6667, 1.0, 0.4923], ["Si", 0.8333, 0.3333, 0.4923], ["Si", 0.0, 0.6667, 0.4923], ["Si", 0.0, 0.1667, 0.4923], ["C", 0.1667, 0.6667, 0.4784], ["C", 0.3333, 0.0, 0.4784], ["C", 0.1667, 0.1667, 0.4784], ["C", 0.3333, 0.5, 0.4784], ["C", 0.5, 0.8333, 0.4784], ["C", 0.5, 0.3333, 0.4784], ["C", 0.6667, 0.6667, 0.4784], ["C", 0.8333, 0.0, 0.4784], ["C", 0.6667, 0.1667, 0.4784], ["C", 0.8333, 0.5, 0.4784], ["C", 0.0, 0.8333, 0.4784], ["C", 0.0, 0.3333, 0.4784], ["Si", 0.1667, 0.6667, 0.4369], ["Si", 0.3333, 0.0, 0.4369], ["Si", 0.1667, 0.1667, 0.4369], ["Si", 0.3333, 0.5, 0.4369], ["Si", 0.5, 0.8333, 0.4369], ["Si", 0.5, 0.3333, 0.4369], ["Si", 0.6667, 0.6667, 0.4369], ["Si", 0.8333, 0.0, 0.4369], ["Si", 0.6667, 0.1667, 0.4369], ["Si", 0.8333, 0.5, 0.4369], ["Si", 0.0, 0.8333, 0.4369], ["Si", 0.0, 0.3333, 0.4369], ["C", 1.0, 0.5, 0.4232], ["C", 0.1667, 0.8333, 0.4232], ["C", 0.0, 0.0, 0.4232], ["C", 0.1667, 0.3333, 0.4232], ["C", 0.3333, 0.6667, 0.4232], ["C", 0.3333, 0.1667, 0.4232], ["C", 0.5, 0.5, 0.4232], ["C", 0.6667, 0.8333, 0.4232], ["C", 0.5, 1.0, 0.4232], ["C", 0.6667, 0.3333, 0.4232], ["C", 0.8333, 0.6667, 0.4232], ["C", 0.8333, 0.1667, 0.4232], ["Si", 1.0, 0.5, 0.3815], ["Si", 0.1667, 0.8333, 0.3815], ["Si", 0.0, 0.0, 0.3815], ["Si", 0.1667, 0.3333, 0.3815], ["Si", 0.3333, 0.6667, 0.3815], ["Si", 0.3333, 0.1667, 0.3815], ["Si", 0.5, 0.5, 0.3815], ["Si", 0.6667, 0.8333, 0.3815], ["Si", 0.5, 1.0, 0.3815], ["Si", 0.6667, 0.3333, 0.3815], ["Si", 0.8333, 0.6667, 0.3815], ["Si", 0.8333, 0.1667, 0.3815], ["C", 0.1667, 0.6667, 0.3676], ["C", 0.3333, 0.0, 0.3676], ["C", 0.1667, 0.1667, 0.3676], ["C", 0.3333, 0.5, 0.3676], ["C", 0.5, 0.8333, 0.3676], ["C", 0.5, 0.3333, 0.3676], ["C", 0.6667, 0.6667, 0.3676], ["C", 0.8333, 0.0, 0.3676], ["C", 0.6667, 0.1667, 0.3676], ["C", 0.8333, 0.5, 0.3676], ["C", 0.0, 0.8333, 0.3676], ["C", 0.0, 0.3333, 0.3676], ["H", 0.1667, 0.6667, 0.3441], ["H", 0.3333, 0.0, 0.3441], ["H", 0.1667, 0.1667, 0.3441], ["H", 0.3333, 0.5, 0.3441], ["H", 0.5, 0.8333, 0.3441], ["H", 0.5, 0.3333, 0.3441], ["H", 0.6667, 0.6667, 0.3441], ["H", 0.8333, 0.0, 0.3441], ["H", 0.6667, 0.1667, 0.3441], ["H", 0.8333, 0.5, 0.3441], ["H", 0.0, 0.8333, 0.3441], ["H", 0.0, 0.3333, 0.3441], ["Si", 0.0015, 0.5048, 0.0001], ["Si", 0.1688, 0.8387, 0.9989], ["Si", 0.0052, 0.0033, 0.9995], ["Si", 0.1665, 0.3344, 0.9994], ["Si", 0.3323, 0.6696, 0.0009], ["Si", 0.3373, 0.1691, 0.9995], ["Si", 0.4997, 0.5005, 0.9992], ["Si", 0.6666, 0.8347, 0.0005], ["Si", 0.5007, 0.0012, 0.0018], ["Si", 0.677, 0.3372, 0.9981], ["Si", 0.835, 0.671, 0.0009], ["Si", 0.8294, 0.1618, 0.0005], ["C", 0.1669, 0.6702, 0.0136], ["C", 0.3355, 0.0023, 0.0141], ["C", 0.1694, 0.1698, 0.0133], ["C", 0.3326, 0.5006, 0.0137], ["C", 0.5012, 0.8341, 0.0144], ["C", 0.5065, 0.3362, 0.0119], ["C", 0.6653, 0.668, 0.0134], ["C", 0.8356, 0.9993, 0.0137], ["C", 0.6682, 0.1688, 0.0141], ["C", 0.8354, 0.5039, 0.0139], ["C", 0.0024, 0.8369, 0.0139], ["C", 0.9978, 0.3326, 0.0125], ["Si", 0.1663, 0.6675, 0.0552], ["Si", 0.3334, 0.0002, 0.0553], ["Si", 0.167, 0.167, 0.055], ["Si", 0.3329, 0.4996, 0.0552], ["Si", 0.5002, 0.833, 0.0557], ["Si", 0.5017, 0.3338, 0.0545], ["Si", 0.6659, 0.6669, 0.0552], ["Si", 0.8339, 0.9995, 0.0554], ["Si", 0.6669, 0.1677, 0.0555], ["Si", 0.8334, 0.5005, 0.0553], ["Si", 0.0008, 0.8342, 0.0552], ["Si", 0.9993, 0.3328, 0.0549], ["C", 0.1667, 0.5, 0.0692], ["C", 0.3333, 0.8333, 0.0692], ["C", 0.1667, 1.0, 0.0692], ["C", 0.3333, 0.3333, 0.0692], ["C", 0.5, 0.6667, 0.0692], ["C", 0.5, 0.1667, 0.0692], ["C", 0.6667, 0.5, 0.0692], ["C", 0.8333, 0.8333, 0.0692], ["C", 0.6667, 1.0, 0.0692], ["C", 0.8333, 0.3333, 0.0692], ["C", 0.0, 0.6667, 0.0692], ["C", 0.0, 0.1667, 0.0692], ["Si", 0.1667, 0.5, 0.1108], ["Si", 0.3333, 0.8333, 0.1108], ["Si", 0.1667, 1.0, 0.1108], ["Si", 0.3333, 0.3333, 0.1108], ["Si", 0.5, 0.6667, 0.1108], ["Si", 0.5, 0.1667, 0.1108], ["Si", 0.6667, 0.5, 0.1108], ["Si", 0.8333, 0.8333, 0.1108], ["Si", 0.6667, 1.0, 0.1108], ["Si", 0.8333, 0.3333, 0.1108], ["Si", 0.0, 0.6667, 0.1108], ["Si", 0.0, 0.1667, 0.1108], ["C", 0.1667, 0.6667, 0.1247], ["C", 0.3333, 0.0, 0.1247], ["C", 0.1667, 0.1667, 0.1247], ["C", 0.3333, 0.5, 0.1247], ["C", 0.5, 0.8333, 0.1247], ["C", 0.5, 0.3333, 0.1247], ["C", 0.6667, 0.6667, 0.1247], ["C", 0.8333, 0.0, 0.1247], ["C", 0.6667, 0.1667, 0.1247], ["C", 0.8333, 0.5, 0.1247], ["C", 0.0, 0.8333, 0.1247], ["C", 0.0, 0.3333, 0.1247], ["Si", 0.1667, 0.6667, 0.1663], ["Si", 0.3333, 0.0, 0.1663], ["Si", 0.1667, 0.1667, 0.1663], ["Si", 0.3333, 0.5, 0.1663], ["Si", 0.5, 0.8333, 0.1663], ["Si", 0.5, 0.3333, 0.1663], ["Si", 0.6667, 0.6667, 0.1663], ["Si", 0.8333, 0.0, 0.1663], ["Si", 0.6667, 0.1667, 0.1663], ["Si", 0.8333, 0.5, 0.1663], ["Si", 0.0, 0.8333, 0.1663], ["Si", 0.0, 0.3333, 0.1663], ["C", 1.0, 0.5, 0.18], ["C", 0.1667, 0.8333, 0.18], ["C", 0.0, 0.0, 0.18], ["C", 0.1667, 0.3333, 0.18], ["C", 0.3333, 0.6667, 0.18], ["C", 0.3333, 0.1667, 0.18], ["C", 0.5, 0.5, 0.18], ["C", 0.6667, 0.8333, 0.18], ["C", 0.5, 1.0, 0.18], ["C", 0.6667, 0.3333, 0.18], ["C", 0.8333, 0.6667, 0.18], ["C", 0.8333, 0.1667, 0.18], ["Si", 1.0, 0.5, 0.2217], ["Si", 0.1667, 0.8333, 0.2217], ["Si", 0.0, 0.0, 0.2217], ["Si", 0.1667, 0.3333, 0.2217], ["Si", 0.3333, 0.6667, 0.2217], ["Si", 0.3333, 0.1667, 0.2217], ["Si", 0.5, 0.5, 0.2217], ["Si", 0.6667, 0.8333, 0.2217], ["Si", 0.5, 1.0, 0.2217], ["Si", 0.6667, 0.3333, 0.2217], ["Si", 0.8333, 0.6667, 0.2217], ["Si", 0.8333, 0.1667, 0.2217], ["C", 0.1667, 0.6667, 0.2356], ["C", 0.3333, 0.0, 0.2356], ["C", 0.1667, 0.1667, 0.2356], ["C", 0.3333, 0.5, 0.2356], ["C", 0.5, 0.8333, 0.2356], ["C", 0.5, 0.3333, 0.2356], ["C", 0.6667, 0.6667, 0.2356], ["C", 0.8333, 0.0, 0.2356], ["C", 0.6667, 0.1667, 0.2356], ["C", 0.8333, 0.5, 0.2356], ["C", 0.0, 0.8333, 0.2356], ["C", 0.0, 0.3333, 0.2356], ["H", 0.1667, 0.6667, 0.2591], ["H", 0.3333, 0.0, 0.2591], ["H", 0.1667, 0.1667, 0.2591], ["H", 0.3333, 0.5, 0.2591], ["H", 0.5, 0.8333, 0.2591], ["H", 0.5, 0.3333, 0.2591], ["H", 0.6667, 0.6667, 0.2591], ["H", 0.8333, 0.0, 0.2591], ["H", 0.6667, 0.1667, 0.2591], ["H", 0.8333, 0.5, 0.2591], ["H", 0.0, 0.8333, 0.2591], ["H", 0.0, 0.3333, 0.2591], ["O", 0.6587, 0.325, 0.6377], ["O", 0.8042, 0.1279, 0.964], ["Hf", 0.1539, 0.6432, 0.6706], ["O", 0.4852, 0.5004, 0.8687], ["Hf", 0.5355, 0.1699, 0.665], ["O", 0.7416, 0.0651, 0.7438], ["Si", 0.3811, 0.9157, 0.8328], ["O", 0.0085, 0.0087, 0.9624], ["O", 0.0115, 0.9482, 0.8486], ["Hf", 0.354, 0.54, 0.9401], ["Hf", 0.9334, 0.6608, 0.8862], ["Si", 0.6258, 0.106, 0.7306], ["O", 0.8576, 0.5184, 0.9164], ["O", 0.651, 0.1371, 0.695], ["O", 0.3743, 0.022, 0.911], ["O", 0.9714, 0.452, 0.7541], ["O", 0.7799, 0.5928, 0.8575], ["Hf", 0.3135, 0.5547, 0.8017], ["O", 0.7397, 0.9146, 0.7902], ["O", 0.1063, 0.5707, 0.8057], ["O", 0.4304, 0.9065, 0.8667], ["O", 0.6635, 0.7931, 0.8611], ["O", 0.7608, 0.0558, 0.8432], ["O", 0.0219, 0.847, 0.9121], ["Si", 0.588, 0.6568, 0.8854], ["O", 0.1351, 0.307, 0.6409], ["O", 0.7017, 0.4649, 0.6882], ["O", 0.304, 0.3681, 0.7906], ["O", 0.0313, 0.9998, 0.6395], ["O", 0.5368, 0.0329, 0.8176], ["O", 0.2705, 0.1899, 0.8483], ["O", 0.1706, 0.8243, 0.6401], ["O", 0.6578, 0.2608, 0.743], ["O", 0.9521, 0.345, 0.7007], ["Hf", 0.8531, 0.8292, 0.9363], ["O", 0.2469, 0.9429, 0.8285], ["O", 0.2977, 0.1484, 0.7539], ["Hf", 0.9863, 0.6355, 0.7753], ["O", 0.8171, 0.7614, 0.6887], ["O", 0.8167, 0.1624, 0.6382], ["O", 0.6115, 0.9928, 0.915], ["O", 0.3569, 0.0972, 0.6914], ["O", 0.2028, 0.4656, 0.8422], ["O", 0.8501, 0.5947, 0.7421], ["Hf", 0.8858, 0.0129, 0.8687], ["O", 0.4954, 0.0087, 0.6388], ["Si", 0.5063, 0.0272, 0.8937], ["Si", 0.9147, 0.9115, 0.7064], ["O", 0.0242, 0.499, 0.6391], ["O", 0.1734, 0.8599, 0.9637], ["Si", 0.8642, 0.4143, 0.9413], ["O", 0.4934, 0.5349, 0.6406], ["O", 0.3798, 0.7732, 0.8178], ["O", 0.9276, 0.0535, 0.6902], ["O", 0.9076, 0.31, 0.9236], ["O", 0.8306, 0.6858, 0.9655], ["O", 0.4891, 0.5047, 0.9634], ["Hf", 0.697, 0.2229, 0.8387], ["O", 0.8245, 0.6477, 0.6397], ["O", 0.2806, 0.5837, 0.7564], ["Si", 0.7276, 0.9125, 0.755], ["O", 0.1654, 0.3402, 0.9629], ["O", 0.5183, 0.9967, 0.966], ["Hf", 0.2672, 0.9758, 0.7322], ["O", 0.8589, 0.9001, 0.7397], ["Si", 0.4979, 0.6815, 0.654], ["Hf", 0.2197, 0.0205, 0.9338], ["Si", 0.8206, 0.6218, 0.6749], ["Hf", 0.2568, 0.3344, 0.8734], ["Si", 0.0659, 0.5037, 0.8396], ["O", 0.4609, 0.9691, 0.7367], ["O", 0.3389, 0.156, 0.6388], ["Hf", 0.6077, 0.8627, 0.8233], ["O", 0.0837, 0.9422, 0.705], ["O", 0.7337, 0.6915, 0.9043], ["Hf", 0.1076, 0.41, 0.7351], ["O", 0.0709, 0.6188, 0.8636], ["O", 0.6708, 0.8549, 0.9619], ["O", 0.997, 0.5081, 0.9643], ["O", 0.5701, 0.7843, 0.7452], ["O", 0.3305, 0.6725, 0.9651], ["O", 0.3435, 0.6718, 0.6398], ["O", 0.2686, 0.8111, 0.6987], ["Si", 0.1654, 0.0417, 0.8311], ["O", 0.2012, 0.18, 0.9106], ["O", 0.4852, 0.6722, 0.9094], ["Si", 0.6516, 0.996, 0.9494], ["Hf", 0.8131, 0.4264, 0.7207], ["O", 0.1505, 0.8149, 0.7589], ["Hf", 0.1827, 0.9912, 0.6638], ["Si", 0.2144, 0.2113, 0.774], ["O", 0.6214, 0.341, 0.8207], ["Hf", 0.6604, 0.5385, 0.8234], ["O", 0.1113, 0.2406, 0.7511], ["O", 0.9711, 0.6268, 0.6857], ["O", 0.1304, 0.0847, 0.7988], ["O", 0.0312, 0.214, 0.8752], ["O", 0.9064, 0.3636, 0.8389], ["O", 0.4947, 0.7098, 0.688], ["Hf", 0.3935, 0.7365, 0.7227], ["O", 0.8732, 0.0103, 0.9131], ["O", 0.8375, 0.6368, 0.8002], ["O", 0.5261, 0.6381, 0.8116], ["O", 0.3341, 0.1644, 0.9642], ["Hf", 0.0369, 0.2258, 0.9256], ["O", 0.7159, 0.3416, 0.9623], ["O", 0.6106, 0.1805, 0.8776], ["Hf", 0.9629, 0.2242, 0.6679], ["O", 0.2199, 0.5467, 0.7005], ["O", 0.6389, 0.8166, 0.6386], ["O", 0.209, 0.4235, 0.9086]]}, "definitions": "The barrier for holes is the channel's valence edge less the insulator's, and that for electrons is the insulator's conduction edge less the channel's. By our own rule, the glass's valence edge passes over one filled level for every 20 anions, which in oxides usually puts it 0.2 to 0.7 eV under the highest, and with nitrogen can put it further. Its conduction edge passes over up to as many empty levels that are spread over fewer than ten atoms.", "notes_on_the_results": {"known_limit": "Against 12 measured cases on GaN and SiC, ten of this method's conduction edges were within about 0.8 eV, as often high as low. MgO's was about 3 eV too low, and that of an oxide of Al and Ti 1.5 eV too high. So a change in the barrier for electrons between insulators was no better than predicting none. "}, "run_times": ["r²SCAN and HSE06 on the channel's crystal (8 atoms): 8 s on 16 vCPUs (Intel Xeon).", "melt, quench and vibrations of the glass with PET-MAD, 6 runs (105 atoms): 1,187 to 1,259 s each on 4 vCPUs (Intel Xeon).", "r²SCAN relaxation of the glass in the DFT code, 6 runs (105 atoms): 178 to 429 s each on 16 vCPUs (AMD EPYC, Intel Xeon).", "levels of the glass in the DFT code, once with HSE06 and twice with dielectric-dependent PBE0, 6 runs (105 atoms): 356 to 573 s each on 16 vCPUs (AMD EPYC, Intel Xeon).", "melt and quench of the insulator on the channel with PET-MAD, 10 runs (279 atoms): 762 to 1,718 s each on 16 vCPUs (AMD EPYC, Intel Xeon).", "r²SCAN relaxation of the stack in the DFT code, 10 runs (375 atoms): 194 to 425 s each on 16 vCPUs (AMD EPYC, Intel Xeon)."]}